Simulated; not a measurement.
{"formula": "FrCrBr3", "space_group": "C2/m", "property": "Bader charges", "method": {"name": "r²SCAN+U+rVV10 (U = 1 eV on Cr), with Bader's analysis of the density", "program": "our DFT code", "known_error": "In our tests on over 100 crystals, our DFT code's and VASP's mean charges of an element differed by 0.01 e in the median, and by about 0.3 e at most, in perchlorates, where our DFT code's match a calculation with all the electrons."}, "notes": ["A Bader charge is not an oxidation state: in a salt it's usually smaller, and in an alloy it also counts how the atoms share the space.", "Our own script averages the atoms' charges, and gives any maximum of the density on a bond between two like atoms of a non-metal or metalloid to those atoms.", "The values leave out spin–orbit coupling.", "The remaining notes are on the crystal's structure and ground state.", "Nearly all the compounds of Fr from which the hull is built are copies of like elements' compounds, so a missing competing phase is likelier than usual.", "In our tests on five chlorides and bromides, the gap in r²SCAN with a U was up to 1.5 eV too narrow.", "r²SCAN+U+rVV10 can choose the wrong magnetic order, or give one to a crystal that really has none."], "values": {"mean_charges_e": {"Fr": 0.87, "Cr": 1.27, "Br": -0.71}, "mean_basin_volumes_Å3": {"Fr": 41.9, "Cr": 12.1, "Br": 35.8}}, "structure": {"cell": {"a": 13.226, "b": 7.576, "c": 6.45, "beta": 92.34}, "sites": [["Fr", "4i", 0.3324, 0, 0.2473], ["Cr", "2a", 0, 0, 0], ["Cr", "2c", 0, 0, 0.5], ["Br", "4i", 0.1647, 0, 0.7183], ["Br", "8j", 0.0793, 0.2404, 0.236]], "relaxed_in": "r²SCAN+U+rVV10 (U = 1 eV on Cr)", "starting_structure": "a guess, made by putting other elements into another crystal's structure, with its cell estimated from like compounds, by learned potentials and a fit to DFT's volumes"}, "ground_state": {"method": "r²SCAN+U+rVV10", "program": "our DFT code", "energy_above_hull_meV_per_atom": 0, "magnetic_order": "ferrimagnetic"}, "notes_on_the_results": {"notes": ["The remaining notes are on the crystal's structure and ground state.", "Its opposed Cr moments are equal, as in an antiferromagnet, and it counts as ferrimagnetic only because no symmetry relates their sites."]}, "run_times": {"this_property": ["Our DFT code, r²SCAN+U+rVV10 single point with Bader charges (10 atoms, 144 k-points, spin-polarised): 15 s on 16 vCPUs (AMD EPYC)."]}}